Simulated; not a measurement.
{"formula": "SrAg6F8", "space_group": "R-3", "property": "Seebeck coefficient against doping and temperature", "of": {"carriers": "holes"}, "method": {"name": "Boltzmann equation at a constant relaxation time, on r²SCAN's bands with spin–orbit coupling", "program": "The DFT code and BoltzTraP2 26.3.1", "known_error": "In our only tests with gaps over 1 eV in r²SCAN, on three oxides and TiCoSb, whose gaps reach 2.2 eV, it fell short of all 14 measured coefficients, typically by a third."}, "notes": ["Each mass is that of one parabolic band with as many holes and the same conductivity or Seebeck coefficient. Those are of the holes alone, and count the undoped crystal's own among them.", "The values without an axis are for grains of all orientations side by side.", "While one sign of carrier conducts, the coefficient depends on how the relaxation time changes with energy, and not on its length. The second set of values has scattering in proportion to the density of states, which in doped crystals missed measurements by more, nearly always falling short, and sometimes had the wrong sign.", "Doping only moves the Fermi level in the static crystal's bands, which is crude at 10²¹ per cm³. Phonon drag and polarons are left out, and whether the crystal can be so doped or so heated isn't calculated.", "The remaining notes are on the crystal's structure and ground state.", "r²SCAN puts Cu's and Ag's filled d levels too high, so such a compound's gap is typically 1 to 2 eV too narrow, and can close."], "caution": "Some of these results are doubtful; see the notes after them.", "structure": {"cell": {"a": 9.522, "c": 8.954}, "sites": [["Ag", "18f", 0.0041, 0.2192, 0.3805], ["Sr", "3a", 0, 0, 0], ["F", "6c", 0, 0, 0.2815], ["F", "18f", 0.0446, 0.7811, 0.101]], "relaxed_in": "r²SCAN", "starting_structure": "a calculated one from the Alexandria database"}, "values": {"net_doping_per_cm3": [1e+18, 1e+19, 1e+20, 1e+21], "seebeck_coefficient_microvolt_per_K": {"300 K": [799, 601, 403, 208], "600 K": [886, 703, 505, 310], "900 K": [-629, 375, 542, 349]}, "seebeck_coefficient_with_scattering_by_density_of_states_microvolt_per_K": {"300 K": [750, 551, 354, 163], "600 K": [4, 697, 515, 327], "900 K": [-654, -762, 297, 372]}, "seebeck_coefficient_by_axis_microvolt_per_K": {"a": {"300 K": [803, 604, 406, 212], "600 K": [892, 707, 509, 314], "900 K": [-610, 437, 543, 349]}, "c": {"300 K": [784, 586, 387, 190], "600 K": [851, 684, 486, 292], "900 K": [-669, 117, 532, 346]}}, "conductivity_over_relaxation_time_1e18_per_ohm_m_s": {"300 K": [0.00058, 0.0058, 0.057, 0.51], "600 K": [0.00039, 0.0039, 0.039, 0.38], "900 K": [0.0095, 0.0048, 0.037, 0.37]}, "conductivity_over_relaxation_time_by_axis_1e18_per_ohm_m_s": {"a": {"300 K": [0.00071, 0.007, 0.07, 0.62], "600 K": [0.00049, 0.0049, 0.049, 0.47], "900 K": [0.0096, 0.0058, 0.047, 0.47]}, "c": {"300 K": [0.00034, 0.0034, 0.033, 0.29], "600 K": [0.0002, 0.0019, 0.019, 0.18], "900 K": [0.0092, 0.0028, 0.018, 0.17]}}, "undoped_seebeck_coefficient_microvolt_per_K": {"600 K": -918, "900 K": -619}, "undoped_seebeck_coefficient_with_scattering_by_density_of_states_microvolt_per_K": {"600 K": -889, "900 K": -582}, "undoped_seebeck_coefficient_by_axis_microvolt_per_K": {"a": {"600 K": -913, "900 K": -616}, "c": {"600 K": -928, "900 K": -626}}, "undoped_conductivity_over_relaxation_time_1e18_per_ohm_m_s": {"600 K": 0.00035, "900 K": 0.021}, "undoped_conductivity_over_relaxation_time_by_axis_1e18_per_ohm_m_s": {"a": {"600 K": 0.00035, "900 K": 0.022}, "c": {"600 K": 0.00034, "900 K": 0.021}}, "undoped_carriers_of_each_sign_per_cm3": {"600 K": 8100000000000000.0, "900 K": 5.2e+17}, "fermi_level_below_the_valence_band_top_eV": {"300 K": [-0.2, -0.14, -0.08, -0.01], "600 K": [-0.44, -0.32, -0.2, -0.08], "900 K": [-0.68, -0.52, -0.34, -0.15]}, "conductivity_mass_in_electron_masses": {"300 K": [48, 48, 49, 55], "600 K": [72, 72, 73, 75], "900 K": [75, 75, 75, 76]}, "seebeck_mass_in_electron_masses": {"300 K": [11, 11, 11, 10], "600 K": [12, 12, 12, 12], "900 K": [11, 11, 11, 11]}, "highest_power_factor_over_relaxation_time_1e10_W_per_m_K2_s": {"300 K": 2.2, "600 K": 3.6, "900 K": 4.5}, "doping_at_that_power_factor_per_cm3": {"300 K": 1e+21, "600 K": 1e+21, "900 K": 1e+21}, "seebeck_coefficient_at_that_power_factor_microvolt_per_K": {"300 K": 208, "600 K": 310, "900 K": 349}, "gap_of_these_bands_eV": 1.12}, "ground_state": {"method": "r²SCAN", "program": "dft", "energy_above_hull_meV_per_atom": 58, "magnetic_order": "none"}, "notes_on_the_results": {"notes": ["The undoped crystal's own electrons and holes change the coefficient by 10 μV/K or more up to 10¹⁸ per cm³ at 600 K and up to 10¹⁹ at 900 K, and the second set's often at heavier doping and lower temperature too. Those values, of which some even have their sign reversed, hang on the gap, and on giving electrons and holes the same relaxation time. r²SCAN usually makes a gap too narrow. HSE06 gives these bands a gap of 2.39 eV.", "The holes are so heavy that they may hop rather than move in bands, which the calculation assumes.", "The bands have a gap of 1.12 eV, against a gap of 1.19 eV without spin–orbit coupling.", "Within 0.3 eV of their top, the valence bands have maxima at the zone-boundary point k = (0, 1, 0.5) (one valley), at the zone-boundary point k = (0.5, 0, 0.5) (one valley, 0.08 eV lower), at a point near k = (0.05, 0.25, 0.2) (one valley, 0.16 eV lower), at Γ (one valley, 0.23 eV lower) and further off at other points. Here k is in the reciprocal axes of the conventional cell. Valleys with a barrier of under 15 meV between them count as one. Where two bands cross, the interpolation can make the crossing look like a valley.", "The sums count the calculated bands' states within 1.2 eV of the band edges, with BoltzTraP2's limit on the Fermi function's argument (fd._FD_XMAX) set to 60. For the second set, our script finds the mean squared velocity at each energy in bins of 0.005 meV, on up to eight randomly shifted k-meshes.", "BoltzTraP2 interpolated the bands from 75 k-points that symmetry leaves distinct, and misses further points near the edges by about 1 meV. As a check, the sums were repeated with those further points in the interpolation, with other random shifts. That changes the given tables of Seebeck coefficients and conductivities by 10% or less, with a coefficient's size taken as at least 86 μV/K and at most 500.", "The undoped values hang on the gap, and the coefficient above all on the assumption that electrons and holes have the same relaxation time. At 600 K they hold only for a perfect crystal, since a real one's defects can outnumber so few carriers. At 300 K so few carriers cross the gap that they aren't given.", "The highest power factor is sought among the dopings of 10¹⁷ to 10²¹ per cm³ that give the coefficient the carriers' own sign, and leave the Fermi level within 0.5 eV of the gap. At 300, 600 and 900 K it is still rising at one of those limits."]}, "run_times": {"this_property": ["r²SCAN+SOC single point with band energies, 3 runs (15 atoms, 54 k-points): from 7 s (bands at 15 k-points) to 21 s (bands at 32 k-points) on 16 vCPUs, summing to 47 s.", "BoltzTraP2, band interpolation and Boltzmann transport, 2 runs (15 atoms, 17 bands): 22 s (75 irreducible k-points) and 27 s (115 irreducible k-points) on 4 vCPUs (Intel Xeon).", "BoltzTraP2, band interpolation and search for valleys (15 atoms, 17 bands, 75 irreducible k-points): 3 s on 4 vCPUs (Intel Xeon).", "Together these used 16 vCPU-minutes."]}}